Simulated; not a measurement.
{"formula": "Hf2Sb", "space_group": "I4/mmm", "property": "plasma frequency and Fermi velocity", "method": {"name": "r²SCAN", "program": "The DFT code and BoltzTraP2 26.3.1", "known_error": "In our tests on 28 metals, its plasma frequencies missed the measured ones by 13% in the median and were mostly too high, most of all in the magnets Fe and FeSn, at 1.7 and 2.6 times the measured."}, "notes": ["BoltzTraP2 interpolated the bands from 164 irreducible k-points. The sums over the Fermi surface are at 300 K, without spin–orbit coupling. The plasma frequency is Drude's, unscreened. All electrons are taken to have one mean free path λ, which isn't calculated. Correlations that make electrons heavier are left out.", "These are the figures of the magnetic order that is given, and can change much with that order."], "caution": "The crystal's structure or ground state is in some doubt; see the notes after the results.", "structure": {"cell": {"a": 3.698, "c": 9.509}, "sites": [["Hf", "4e", 0, 0, 0.3379], ["Sb", "2a", 0, 0, 0]], "relaxed_in": "r²SCAN", "starting_structure": "a calculated one from the Alexandria database"}, "values": {"plasma_frequency_eV": 3.21, "rms_fermi_velocity_1e5_m_per_s": 4.27, "resistivity_times_mean_free_path_1e-16_ohm_m2": 22.1, "lowest_plasma_frequency_eV": 3.1, "highest_plasma_frequency_eV": 3.41, "resistivity_times_mean_free_path_along_best_axis_1e-16_ohm_m2": 20.4, "resistivity_times_mean_free_path_along_worst_axis_1e-16_ohm_m2": 23.1}, "ground_state": {"method": "r²SCAN", "program": "dft", "energy_above_hull_meV_per_atom": 68, "magnetic_order": "antiferromagnetic"}, "notes_on_the_results": {"notes": ["The plasma frequency is 3.10 eV in the ab plane and 3.41 along c, with a root mean square of 3.21. On their own k-mesh, these sums have 0.47 states per eV and atom at the Fermi level.", "The resistivity times λ is 23.1 × 10⁻¹⁶ Ω m² in the ab plane and 20.4 along c, with a harmonic mean of 22.1.", "The remaining notes are on the crystal's structure and ground state.", "The crystal lies 68 meV per atom above another structure of this formula, one built by analogy with a form of Hf₂As, in space group Pnnm.", "Only some starts reach its moments, and DFT often gives such a metal moments that the real one lacks, so this one's may not be real."]}, "run_times": {"this_property": ["r²SCAN single point with band energies, 3 runs (6 atoms, 1,944 k-points, spin-polarised): from 28 s (bands at 72 k-points) to 43 s (bands at 164 k-points) on 16 vCPUs (Intel Xeon), summing to 1.8 min.", "BoltzTraP2, band interpolation and Boltzmann transport, 2 runs (6 atoms, 8 bands): 6 s (72 irreducible k-points) and 9 s (164 irreducible k-points) on 4 vCPUs (AMD EPYC).", "Together these used 30 vCPU-minutes."]}}